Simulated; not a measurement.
{"formula": "Na2Pd(SeO3)2", "space_group": "C2/m", "property": "orbital make-up of the electronic states", "method": {"name": "r²SCAN, with Löwdin's projections of the states", "program": "our DFT code", "known_error": "In our tests on 61 crystals, our DFT code and VASP agreed within 0.05 eV on a centre and 1 point on a share nine times in ten, but another choice of orbitals often changes a share by 10 to 60% of itself, and typically moves a centre by 0.1 eV, or by 0.3 for an early metal's d and 0.7 for a metal's p."}, "notes": ["Our DFT code projects the states on free atoms' orbitals, made orthogonal by Löwdin's method, and our own script averages over energy, so counts and shares are approximate.", "A shell's centre is the mean energy of the middle 80% of its filled states, over all its element's atoms, and its marks are the means around their 10% and 90% points. Its count includes its share of the bonds, so a formally empty shell has one too.", "What a shell has below the lowest energy that is counted, as in the 2s bands of N, O and F, is left out, so its count can be short.", "Energies are from the valence-band top, and states are counted down to −12 eV. A shell may have gaps between its marks, so its centre is a mean and needn't be a level. Weight in a distant band can pull a mark far out, and the centre too.", "The shares of the highest filled and the lowest empty state are means over any states that are degenerate with them. Those within 0.3 eV can differ, since a flatter band nearby can outweigh that state.", "The rest of the states lies in shells that aren't named, such as most elements' outer s, or in no orbital, as between the atoms. Most metals' empty p shells aren't projected on, so their neighbours' counts and shares take in part of that weight.", "These states are calculated without spin–orbit coupling, which would split Se 4p.", "The remaining notes are on the crystal's structure and ground state.", "In our tests on compounds of Rh, Ir, Pd, Pt or Au with oxygen or a halogen, the gap in r²SCAN was typically 30 to 50% narrower than HSE06's, which may itself be too wide."], "structure": {"cell": {"a": 11.26, "b": 5.368, "c": 6.732, "beta": 121.18}, "sites": [["Na", "4i", 0.3539, 0, 0.214], ["Pd", "2a", 0, 0, 0], ["Se", "4i", 0.3003, 0, 0.7011], ["O", "4i", 0.41, 0, 0.6076], ["O", "8j", 0.1539, 0.2544, 0.1049]], "relaxed_in": "r²SCAN", "starting_structure": "a calculated one from the Alexandria database"}, "values": {"filled_shells": {"Pd 4d": {"electrons_per_atom": 8.6, "centre_eV": -1.26, "lower_mark_eV": -4.9, "upper_mark_eV": -0.1}, "Se 4p": {"electrons_per_atom": 2.2, "centre_eV": -5.35, "lower_mark_eV": -6.9, "upper_mark_eV": -1.7}, "O 2p": {"electrons_per_atom": 4.9, "centre_eV": -3.36, "lower_mark_eV": -6.8, "upper_mark_eV": -1.2}}, "shares_within_0.3_eV_of_the_valence_band_top_percent": {"Pd 4d": 62, "O 2p": 31, "Se 4p": 2, "the rest": 5}, "shares_within_0.3_eV_of_the_conduction_band_bottom_percent": {"Pd 4d": 45, "O 2p": 28, "Se 4p": 13, "the rest": 13}, "shares_of_the_highest_filled_state_percent": {"Pd 4d": 58, "O 2p": 36, "Se 4p": 1, "the rest": 5}, "shares_of_the_lowest_empty_state_percent": {"Pd 4d": 42, "O 2p": 27, "Se 4p": 16, "the rest": 15}}, "ground_state": {"method": "r²SCAN", "program": "our DFT code", "energy_above_hull_meV_per_atom": 4, "magnetic_order": "none"}, "run_times": {"this_property": ["Our DFT code, r²SCAN single point with density of states (11 atoms, 6×6×6 k-mesh, 13×13×13 k-mesh for the density of states): 43 s on 16 vCPUs (Intel Xeon)."]}}